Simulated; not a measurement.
{"formula": "HfPt2Au", "space_group": "P4/mmm", "property": "optical response and colour of a metal", "method": {"name": "r²SCAN", "program": "dft", "known_error": "In our tests on 21 metals, its reflectance near 633 nm missed the measured one by 4 percentage points in the median, but by 19 to 28 in copper, TiN and AuAl₂, and in an earlier test by 38 in VN."}, "notes": ["The spectrum is that of independent particles, without local fields or spin–orbit coupling. The free electrons' damping isn't calculated, but taken as 0.1 eV. The transitions between bands are smeared by 0.1 eV, and their lifetimes, which would smooth peaks and dips, are left out.", "A reflectance is a flat surface's at normal incidence, and the colour is that of its mirror reflection in daylight. They and ε are means over polarisations. The film is free-standing and has that mean ε, and the sunlight is AM1.5G. The sphere is far smaller than the wavelength, and a value for a range is a mean over photon energy.", "r²SCAN puts the filled d bands of Au too high, so any transitions from them begin too low, in a true metal by some tenths of an eV.", "The lowest plasmon is taken as the first energy at which ε₁ rises through zero with an ε₂ under 2, or under 5 if that zero is sharp."], "values": {"unscreened_plasma_energy_of_free_electrons_eV": 5.0, "least_unscreened_plasma_energy_over_polarisations_eV": 3.72, "polarisation_of_plasmon_and_onset": "across c", "lowest_plasmon_eV": null, "interband_onset_eV": 0.45, "reflectance_percent": {"450 nm": 49, "550 nm": 51, "633 nm": 49, "650 nm": 48}, "permittivity_at_633_nm": {"ε1": 16, "ε2": 20}, "interband_ε2": {"0.5 eV": 2.9, "0.75 eV": 6.4, "1 eV": 7.9, "1.25 eV": 12, "1.5 eV": 12, "2 eV": 21, "3 eV": 16, "5 eV": 15}, "colour_CIELAB": {"L*": 77, "a*": -3, "b*": 2, "C*": 4}, "sunlight_absorbed_by_an_opaque_piece_percent": 50, "daylight_through_a_10_nm_film_percent": 19, "width_of_hyperbolic_range_eV": 0.0, "absorption_of_a_small_sphere_in_water_um2_per_um3": {"400 to 700 nm": 10, "700 to 1350 nm": 5.4}, "mean_interband_ε2_from_800_to_2500_nm": 8.9}, "structure": {"cell": {"a": 3.466, "c": 5.693}, "sites": [["Hf", "1a", 0, 0, 0], ["Pt", "2h", 0.5, 0.5, 0.2481], ["Au", "1b", 0, 0, 0.5]], "relaxed_in": "r²SCAN", "starting_structure": "a calculated one from the Alexandria database"}, "ground_state": {"method": "r²SCAN", "program": "dft", "energy_above_hull_meV_per_atom": 64, "magnetic_order": "none"}, "notes_on_the_results": {"notes": ["The free electrons' plasma energy is 5.00 eV (5.5 across c and 3.7 along c). The plasmon is given for light polarised across c, where the crystal conducts best. That polarisation's ε₁ first rises through zero at 1.05 eV, but with an ε₂ of 12 that is too damped to count as a plasmon. That polarisation has no plasmon up to 24 eV.", "Up to 8 eV, the mean ε₂ of the transitions between bands has local peaks of 25 at 2.4 eV and 18 at 4.7 eV. For light polarised across c, the ε₂ of the transitions between bands first reaches 1 at 0.45 eV.", "At 633 nm, depending on the polarisation, it reflects 48% across c and 51% along c, a contrast of 4 points by the unrounded values.", "Between 0.5 and 5 eV, a small sphere of it in water absorbs with its most prominent peak at 0.98 eV, where its cross-section for each volume is 7.2 μm² per μm³ and ε is −3.9 + 11i for the polarisation that absorbs most. By 5 eV that cross-section has risen further, to 35. The sphere's plasmon needs ε₁ near −3.5 and a small ε₂.", "From 0.75 eV to 1.04 eV, ε₁ is negative for one polarisation and positive for another, and that is the widest of several such stretches. But to count as hyperbolic it has to be larger in size than ε₂ in both, and no such range is 0.05 eV wide. Within that stretch it comes nearest at 0.89 eV, where ε is −11 + 11i across c and 7.6 + 8.3i along c."]}, "run_times": {"this_property": ["r²SCAN single point with independent-particle optics (4 atoms, 810 k-points, 405-point k-mesh for the optics, 78 bands, k·p interpolation between the k-points): 51 s on 4 vCPUs (Intel Xeon)."]}}